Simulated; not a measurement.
{"formula": "Na3Fe2Se4", "space_group": "Pnma", "property": "effective masses", "method": {"name": "r²SCAN without spin–orbit coupling or phonons, as the bare bands' conductivity masses, averaged over each edge's carriers at 300 K", "program": "The DFT code and BoltzTraP2 26.3.1"}, "notes": ["A carrier's mass is the harmonic mean over directions.", "The distance to the next band is the least at one k-point, among the states within 0.1 eV of the edge.", "Spin–orbit coupling splits a degenerate valence top, and can make the holes' density-of-states mass lighter.", "The moments are held in their order, which a real crystal may have lost at 300 K. Another order, even of nearly the same energy, can halve or double a heavy mass.", "Coordinates of k are in the reciprocal axes of the conventional cell.", "The remaining notes are on the crystal's structure and ground state.", "r²SCAN can choose the wrong magnetic order, or give one to a crystal that really has none."], "caution": "Some of these results are doubtful; see the notes after them.", "structure": {"cell": {"a": 6.939, "b": 10.908, "c": 11.189}, "sites": [["Na", "4c", 0.073, 0.25, 0.2402], ["Na", "8d", 0.037, 0.0851, 0.8547], ["Fe", "8d", 0.0437, 0.1188, 0.5298], ["Se", "4c", 0.3029, 0.25, 0.462], ["Se", "4c", 0.3685, 0.25, 0.8363], ["Se", "8d", 0.1731, 0.5572, 0.6319]], "relaxed_in": "r²SCAN", "starting_structure": "a measured one from the Crystallography Open Database"}, "values": {"electron_mass_mₑ": 8.1, "electron_masses_by_direction_mₑ": {"along a": 7.2, "along c": 8.2, "along b": 9.1}, "electron_density_of_states_mass_mₑ": 9.1, "effective_density_of_conduction_states_at_300_K_per_cm3": 6.9e+20, "conduction_bottom_at": "Γ", "distance_to_the_next_conduction_band_of_its_spin_eV": 0.0, "hole_mass_mₑ": 5.4, "hole_masses_by_direction_mₑ": {"along b": 2.4, "along a": 10, "along c": 22}, "hole_density_of_states_mass_mₑ": 8.0, "effective_density_of_valence_states_at_300_K_per_cm3": 5.7e+20, "valence_top_at": "zone-boundary point k = (0.5, 0.5, 0.5)", "distance_to_the_next_valence_band_of_its_spin_eV": 0.0}, "ground_state": {"method": "r²SCAN", "program": "dft", "energy_above_hull_meV_per_atom": 0, "magnetic_order": "antiferromagnetic"}, "notes_on_the_results": {"notes": ["Two bands of one spin meet at the valence top, to within 5 meV.", "HSE06 puts the conduction bottom at zone-boundary point k = (0, 0.5, 0), so the electrons' masses may differ from these.", "HSE06 puts the valence top at zone-boundary point k = (0, 0.5, 0), so the holes' masses may differ from these.", "The gap of these bands, 1.29 eV, is well under HSE06's, 2.33, but HSE06 can overstate the gaps of such compounds, so either may be the nearer.", "The remaining notes are on the crystal's structure and ground state.", "Against the structure on which the magnetic orders were first compared, the lowest one's relaxation strains the crystal by up to 1.5% and shifts atoms by up to 0.15 Å.", "Without a U, the gap in r²SCAN of a compound with moments on an open d shell can be several times too narrow."], "on_the_method": {"known_error": "We have no test on magnets or on bands as narrow as its electrons' and holes', whose masses depend strongly on the functional, and whose real carriers often hop as small polarons."}}, "run_times": {"this_property": ["r²SCAN single point with band energies, 8 runs (36 atoms, 54 k-points, spin-polarised): from 45 s (bands at 1 k-point) to 8.5 min (bands at 259 k-points) on 16 vCPUs (Intel Xeon), summing to 34 min.", "BoltzTraP2, band interpolation and Boltzmann transport (36 atoms, 36 bands, 407 irreducible k-points): 8 s on 4 vCPUs (Intel Xeon).", "Together these used 9.0 vCPU-hours."]}}